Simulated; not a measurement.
{"formula": "Ni3Pd", "space_group": "I4/mmm", "property": "magnetic moments under pressure", "method": {"name": "r²SCAN, from cells of slightly less and more volume with the shape and atoms relaxed, at 0 K", "program": "dft", "known_error": "In our tests of r²SCAN on three strongly magnetic metals, the net moment's fall with pressure was within 12% of the measured one in two of them, but three times too small in YFe₂, and in 29 crystals whose d ln m/d ln V was 1 or more, another meta-GGA found no magnetic order in half, and typically differed by a factor of two in the rest."}, "notes": ["The remaining notes are on the crystal's structure and ground state.", "r²SCAN can give a metal moments that are too large, or that the real one lacks, and can choose the wrong order."], "values": {"log_moment_slope_with_log_volume": 0.55, "hydrostatic_bulk_modulus_GPa": 205}, "structure": {"cell": {"a": 3.61, "c": 7.205}, "sites": [["Ni", "2a", 0, 0, 0], ["Ni", "4d", 0, 0.5, 0.25], ["Pd", "2b", 0, 0, 0.5]], "relaxed_in": "r²SCAN", "starting_structure": "a calculated one from the Alexandria database"}, "ground_state": {"method": "r²SCAN", "program": "dft", "energy_above_hull_meV_per_atom": 48, "magnetic_order": "ferromagnetic"}, "notes_on_the_results": {"notes": ["With 2% less and more volume (steps of 0.02 in ln V), and the shape and atoms relaxed, in the same magnetic order, the pressure changes by +4.30 and −3.89 GPa, which is a bulk modulus of 205 GPa. Each 1% of volume changes a by 0.33% and c by 0.34%.", "The integral of the spin density's size, which is 0.82 μB per atom, changes by −1.12% when squeezed and by +1.08% when stretched, so d ln m/d ln V is 0.55. The net moment changes by −0.020 and +0.019 μB per formula unit."]}, "run_times": {"this_property": ["r²SCAN relaxation in a fixed cell, 7 runs (4 atoms, 4,500 k-points, spin-polarised, 1 step): 9 to 14 s each on 16 vCPUs (AMD EPYC), summing to 81 s."]}}